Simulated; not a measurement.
{"formula": "PrB3O6", "space_group": "C2/c", "property": "lattice thermal conductivity", "of": {"temperature_K": 600}, "method": {"name": "the phonons' Boltzmann equation with three-phonon, four-phonon and isotope scattering, and wave-like tunnelling between branches, on forces from r²SCAN", "program": "Our DFT code, phono3py 4.13 and FourPhonon 1.3, with our own scripts for the force constants", "known_error": "In our test of r²SCAN near 300 K on 44 crystals that are bonded in three dimensions, it lay typically 13% above single crystals' measured values and 50% above polycrystals', and one in ten was off by a factor of 2."}, "notes": ["The conductivity is a mean over directions, for the perfect lattice as it is at 0 K, whether or not that survives to this temperature.", "The force constants were fitted to the forces in 70 randomly displaced supercells, with Born charges found by perturbation theory in our DFT code with r²SCAN.", "The strongest bonds set the cubic forces' share, which says little of a loosely held atom.", "The carriers' medians are weighted by the heat that each mode carries, and that of the free path needn't be the product of the other two. These medians follow whichever modes still carry the heat, so more scattering can raise them.", "The carriers' speed along a direction is only its part that way, and the figures that name no direction are of the mean.", "Branches are counted from the lowest at each wavevector.", "The phonons' mesh has 350 wavevectors, and a listed mode's share of the heat is that of all its equivalent wavevectors together. The modes nearest Γ also stand for the longer waves that the mesh misses, so their shares, and those of the lowest frequencies, depend on the mesh. The four-phonon rates are sampled at random, so the lifetime and share of a mode that is scattered mostly that way can be far off.", "Tunnelling between branches is in the conductivity, and is left out of the shares of the heat and of the medians.", "The 4f levels of Pr, which scatter phonons and hold heat in a real crystal, are left out.", "An element's sites are numbered in the order in which the structure lists them.", "Wavevectors q are in the reciprocal axes of the conventional cell.", "Our tests of these vibrations against measurement had no crystal with a partly filled 4f shell in the core.", "The remaining notes are on the crystal's structure and ground state.", "Pr is calculated as trivalent, with its 4f electrons held in the core, so their moment and levels are left out. Its PAW file is pslibrary's, regenerated with an added f projector that was set by agreement with VASP.", "Pr's filled 4f level can really lie above the anions' bands, and narrow the gap greatly.", "The gap in r²SCAN is usually too narrow, unless a real 4f level lies inside it."], "structure": {"cell": {"a": 9.852, "b": 8.141, "c": 6.421, "beta": 126.71}, "sites": [["Pr", "4e", 0, 0.1981, 0.25], ["B", "4e", 0, 0.7787, 0.25], ["B", "8f", 0.2257, 0.4319, 0.0826], ["O", "8f", 0.1025, 0.3122, 0.9915], ["O", "8f", 0.1058, 0.1128, 0.7135], ["O", "8f", 0.2009, 0.414, 0.4998]], "relaxed_in": "r²SCAN", "starting_structure": "a measured one from the Crystallography Open Database"}, "values": {"conductivity_W_per_m_K": 3.6, "conductivity_by_axis_W_per_m_K": {"a": 4.6, "b": 2.1, "c": 2.1}, "principal_conductivities_W_per_m_K": [2.0, 2.1, 6.8], "isotopically_pure_conductivity_W_per_m_K": 3.7, "conductivity_in_100_nm_grains_W_per_m_K": 3.3, "conductivity_by_axis_within_one_100_nm_grain_W_per_m_K": {"a": 4.2, "b": 1.9, "c": 1.8}, "frequency_below_which_heat_is_carried_in_100_nm_grains_cm-1": {"50%": 129, "90%": 825}, "percent_of_heat_by_the_lowest_three_branches_in_100_nm_grains": 47, "lattice_thermal_diffusivity_mm2_per_s": 1.1, "isochoric_heat_capacity_MJ_per_m3_K": 3.26, "heat_carriers": {"median_free_path_nm": 3.5, "median_speed_km_per_s": 3.6, "median_lifetime_ps": 1.5, "percent_of_heat_capacity_that_carries_half_the_heat": 2.6}, "heat_carriers_along_the_best_direction": {"median_speed_km_per_s": 3.2, "median_lifetime_ps": 0.6, "percent_of_heat_capacity_that_carries_half_the_heat": 4.6}, "heat_carriers_along_the_worst_direction": {"median_speed_km_per_s": 2.6, "median_lifetime_ps": 2.8, "percent_of_heat_capacity_that_carries_half_the_heat": 0.44}, "frequency_below_which_heat_is_carried_cm-1": {"50%": 102, "90%": 768}, "percent_of_heat_by_frequency_cm-1": {"0 to 100": 50, "100 to 200": 11, "200 to 300": 6, "300 to 400": 3, "400 to 500": 5, "500 to 600": 3, "600 to 700": 9, "700 to 800": 3, "800 to 900": 5, "over 900": 5}, "percent_of_heat_by_branch": {"1": 18, "2": 20, "3": 14, "4": 2, "5": 1, "6": 1, "7 to 60": 43}, "modes_that_carry_the_most_heat": [{"branch": 2, "at": "q = (1/5, 0, −1/7)", "equivalent_wavevectors": 2, "frequency_cm-1": 29, "speed_km_per_s": 4.6, "lifetime_ps": 18, "percent_of_heat": 2.5}, {"branch": 3, "at": "q = (1/5, 0, 0)", "equivalent_wavevectors": 2, "frequency_cm-1": 70, "speed_km_per_s": 7.5, "lifetime_ps": 6.2, "percent_of_heat": 2.5}, {"branch": 3, "at": "q = (0, 0, 1/7)", "equivalent_wavevectors": 2, "frequency_cm-1": 65, "speed_km_per_s": 7.1, "lifetime_ps": 6.0, "percent_of_heat": 2.2}, {"branch": 2, "at": "q = (0, 0, 1/7)", "equivalent_wavevectors": 2, "frequency_cm-1": 42, "speed_km_per_s": 5.0, "lifetime_ps": 11, "percent_of_heat": 2.0}, {"branch": 2, "at": "q = (1/5, 1/5, 0)", "equivalent_wavevectors": 4, "frequency_cm-1": 49, "speed_km_per_s": 3.8, "lifetime_ps": 11, "percent_of_heat": 1.9}, {"branch": 3, "at": "q = (1/5, 0, −1/7)", "equivalent_wavevectors": 2, "frequency_cm-1": 48, "speed_km_per_s": 6.0, "lifetime_ps": 7.3, "percent_of_heat": 1.7}, {"branch": 3, "at": "q = (0, 1/5, 0)", "equivalent_wavevectors": 2, "frequency_cm-1": 62, "speed_km_per_s": 7.1, "lifetime_ps": 3.7, "percent_of_heat": 1.4}, {"branch": 1, "at": "q = (1/5, 1/5, −1/7)", "equivalent_wavevectors": 4, "frequency_cm-1": 44, "speed_km_per_s": 3.9, "lifetime_ps": 6.4, "percent_of_heat": 1.2}], "heat_capacity_weighted_anharmonic_linewidth_percent_of_frequency": 3.5, "cubic_forces_at_classical_thermal_displacements_percent_of_harmonic": 17, "four_phonon_percent_of_heat_carrying_phonons_scattering": 17, "tunnelling_percent_of_conductivity": 19}, "ground_state": {"method": "r²SCAN", "program": "our DFT code", "energy_above_hull_meV_per_atom": 0, "magnetic_order_without_4f_moments": "none"}, "notes_on_the_results": {"notes": ["The direction of the lowest principal value lies 6° from c.", "The conductivity would be 19% higher without four-phonon scattering, and unchanged in the relaxation-time approximation.", "Our own correction for the longest sound waves, which phono3py's mesh samples poorly, gives 9% of the conductivity.", "The grains' walls are taken to scatter every phonon. The conductivity in grains includes 0.71 W/(m K) of tunnelling, which was calculated again with the walls' scattering added to the modes' widths. The values by axis within one grain include tunnelling.", "Tunnelling isn't calculated again for the mean values without four-phonon scattering and with one isotope of each element, but is held at 0.71 W/(m K).", "By the fitted force constants, the lowest optical mode at Γ is 108 cm⁻¹, moving the atoms mostly along c, with 79% of its kinetic energy on Pr and 18% on O (10% on O2); and the lowest mode of the waves that double the cell, at the zone-boundary point q = (1, 0, 0), is 61 cm⁻¹, with 48% of its kinetic energy on O (19% on O3 and 18% on O2) and 47% on Pr. A mode can be low because its atoms are heavy, so these shares needn't show which atom is held most loosely.", "A separate calculation of its harmonic spectrum, by frozen waves, found no imaginary mode at its own wavevectors."]}, "run_times": {"this_property": ["Drawing of randomly displaced supercells: 3 s on 4 vCPUs (Intel Xeon).", "Our DFT code, r²SCAN single point, 68 runs: from 6 s (80 atoms, 4 k-points) to 19 s (100 atoms, 2×2×2 k-mesh) on 16 vCPUs (AMD EPYC), summing to 12 min.", "Our DFT code, r²SCAN single point, 6 runs (60 atoms, 4 k-points): 13 to 15 s each on 4 vCPUs (AMD EPYC), summing to 85 s.", "Our DFT code, r²SCAN DFPT permittivity and Born charges with their ground state (20 atoms, 48 k-points): 68 s on 16 vCPUs (AMD EPYC).", "phono3py and FourPhonon, phonon Boltzmann transport with three-phonon scattering and randomly sampled four-phonon processes, after a fit of force constants to given forces (20 atoms, 350 three-phonon q-points): 7.1 min on 16 vCPUs (AMD EPYC).", "Together these used 5.5 vCPU-hours."]}}